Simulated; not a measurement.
{"formula": "K2MgZn2Se4", "space_group": "C2/m", "property": "orbital make-up of the electronic states", "method": {"name": "r²SCAN+rVV10, with Löwdin's projections of the states", "program": "our DFT code", "known_error": "In our tests on 61 crystals, our DFT code and VASP agreed within 0.05 eV on a centre and 1 point on a share nine times in ten, but another choice of orbitals often changes a share by 10 to 60% of itself, and typically moves a centre by 0.1 eV, or by 0.3 for an early metal's d and 0.7 for a metal's p."}, "notes": ["Our DFT code projects the states on free atoms' orbitals, made orthogonal by Löwdin's method, and our own script averages over energy, so counts and shares are approximate.", "A shell's centre is the mean energy of the middle 80% of its filled states, over all its element's atoms, and its marks are the means around their 10% and 90% points. Its count includes its share of the bonds, so a formally empty shell has one too.", "In our tests against measurement (in arXiv:1505.05245 and arXiv:2007.11150), r²SCAN put the d states of Zn and Cd 1.6 to 3.2 eV too high.", "Energies are from the valence-band top, and states are counted down to −17 eV. A shell may have gaps between its marks, so its centre is a mean and needn't be a level. Weight in a distant band can pull a mark far out, and the centre too.", "The shares of the highest filled and the lowest empty state are means over any states that are degenerate with them. Those within 0.3 eV can differ, since a flatter band nearby can outweigh that state.", "These states are calculated without spin–orbit coupling, which would split Se 4p.", "The remaining notes are on the crystal's structure and ground state.", "The gap in r²SCAN+rVV10 is typically 20 to 30% too narrow, by our tests."], "caution": "Some of these results are doubtful; see the notes after them.", "values": {"filled_shells": {"K 3p": {"electrons_per_atom": 6.0, "centre_eV": -13.61, "lower_mark_eV": -13.8, "upper_mark_eV": -13.4}, "Zn 3d": {"electrons_per_atom": 10.0, "centre_eV": -6.52, "lower_mark_eV": -6.7, "upper_mark_eV": -6.2}, "Se 4p": {"electrons_per_atom": 5.3, "centre_eV": -1.97, "lower_mark_eV": -4.4, "upper_mark_eV": -0.5}}, "shares_within_0.3_eV_of_the_valence_band_top_percent": {"Se 4p": 96, "Zn 3d": 1, "the rest": 3}, "shares_within_0.3_eV_of_the_conduction_band_bottom_percent": {"Se 4p": 14, "the rest": 86}, "shares_of_the_highest_filled_state_percent": {"Se 4p": 97, "Zn 3d": 1, "the rest": 2}, "shares_of_the_lowest_empty_state_percent": {"Se 4p": 9, "the rest": 91}}, "structure": {"cell": {"a": 15.407, "b": 3.964, "c": 7.649, "beta": 108.75}, "sites": [["K", "4i", 0.1236, 0, 0.5439], ["Mg", "2a", 0, 0, 0], ["Zn", "4i", 0.3283, 0, 0.019], ["Se", "4i", 0.2082, 0, 0.1869], ["Se", "4i", 0.4816, 0, 0.2268]], "relaxed_in": "r²SCAN+rVV10", "starting_structure": "a calculated one from the Alexandria database"}, "ground_state": {"method": "r²SCAN+rVV10", "program": "our DFT code", "energy_above_hull_meV_per_atom": 0, "magnetic_order": "none"}, "notes_on_the_results": {"notes": ["The highest energy at which K 3p holds most of the states is −13.48 eV, and the next band begins 0.25 eV above that.", "The rest of the states lies in shells that aren't named, such as most elements' outer s, or in no orbital, as between the atoms. At the conduction-band bottom it is so large that the named shells are a poor description. Most metals' empty p shells aren't projected on, so their neighbours' counts and shares take in part of that weight."]}, "run_times": {"this_property": ["Our DFT code, r²SCAN+rVV10 single point with density of states (9 atoms, 196 k-points, 1,800-point k-mesh for the density of states): 24 s on 16 vCPUs (AMD EPYC)."]}}